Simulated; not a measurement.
{"formula": "Ag2AlSn", "space_group": "P4/mmm", "property": "plasma frequency and Fermi velocity", "method": {"name": "r²SCAN", "program": "The DFT code and BoltzTraP2 26.3.1", "known_error": "In our tests on 28 metals, its plasma frequencies missed the measured ones by 13% in the median and were mostly too high, most of all in the magnets Fe and FeSn, at 1.7 and 2.6 times the measured."}, "notes": ["BoltzTraP2 interpolated the bands from 1598 irreducible k-points. The sums over the Fermi surface are at 300 K, without spin–orbit coupling. The plasma frequency is Drude's, unscreened. All electrons are taken to have one mean free path λ, which isn't calculated. Correlations that make electrons heavier are left out.", "The remaining notes are on the crystal's structure and ground state.", "r²SCAN puts grey tin, the reference for Sn, about 0.1 eV per atom too far below white tin, the metal (against the real difference in Mehl et al., arXiv:2010.07168). So a metal's formation energy can be about 0.1 eV too high for each Sn atom, as our fit to measured intermetallics also finds, with a wide scatter. That changes its energy above the hull only where elemental Sn is a competing phase."], "structure": {"cell": {"a": 3.002, "c": 8.542}, "sites": [["Ag", "2g", 0, 0, 0.208], ["Al", "1c", 0.5, 0.5, 0], ["Sn", "1d", 0.5, 0.5, 0.5]], "relaxed_in": "r²SCAN", "starting_structure": "a calculated one from the Alexandria database"}, "values": {"plasma_frequency_eV": 7.24, "rms_fermi_velocity_1e5_m_per_s": 11.5, "resistivity_times_mean_free_path_1e-16_ohm_m2": 11.6, "lowest_plasma_frequency_eV": 5.82, "highest_plasma_frequency_eV": 7.85, "resistivity_times_mean_free_path_along_best_axis_1e-16_ohm_m2": 10.3, "resistivity_times_mean_free_path_along_worst_axis_1e-16_ohm_m2": 15.6}, "ground_state": {"method": "r²SCAN", "program": "dft", "energy_above_hull_meV_per_atom": 128, "magnetic_order": "none"}, "notes_on_the_results": {"notes": ["The plasma frequency is 7.85 eV in the ab plane and 5.82 along c, with a root mean square of 7.24. On their own k-mesh, these sums have 0.29 states per eV and atom at the Fermi level.", "The resistivity times λ is 10.3 × 10⁻¹⁶ Ω m² in the ab plane and 15.6 along c, with a harmonic mean of 11.6."]}, "run_times": {"this_property": ["r²SCAN single point with band energies, 6 runs (4 atoms, 588 k-points): from 10 s (bands at 243 k-points) to 15 s (bands at 320 k-points) on 4 vCPUs (Intel Xeon), summing to 76 s.", "r²SCAN single point with band energies (4 atoms, 588 k-points, bands at 1,598 k-points): 9 s on 16 vCPUs (AMD EPYC).", "BoltzTraP2, band interpolation and Boltzmann transport, 4 runs (4 atoms, 3 bands): from 7 s (243 irreducible k-points) to 22 s (1,598 irreducible k-points) on 4 vCPUs (Intel Xeon), summing to 46 s.", "Together these used 11 vCPU-minutes."]}}